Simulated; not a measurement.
{"series": "Guests making the same hops into vacancies of amorphous Ta₇₅Si₂₅, in which only the guest changes", "guest": "P", "host": "amorphous Ta₇₅Si₂₅", "what": "One P atom on a site of Ta, hopping into a vacancy of that site's element beside it. A real glass needn't diffuse by vacancies, which can close up, above all when it's warm.", "method": "Plane-wave PAW DFT in our DFT code, in neutral cells at the host's own lattice, with a Gaussian smearing of 0.1 eV and no vibrational terms. r²SCAN relaxed the atoms to about 0.025 eV/Å, and ran climbing-image elastic bands to 0.06, at the one k-point (¼, ¼, ¼) and without the program's default test that a top has only one unstable direction. Its energies are single points with a search for lower electronic states, on a shifted 2×2×2 mesh, with a smooth cutoff centred on 510 eV, and are extrapolated to no smearing. PBEsol and RPBE have the same structures, scaled to the host's volume in that functional, with no relaxation or search of their own, so a very low barrier can come out negative. They start from r²SCAN's state, or for a foreign guest from V to Ni afresh, with a moment on it.", "search": "The learned potential PET-MAD-S 1.6 tried 24 random vacancies, each with up to three of its nearest like atoms. 19 stayed open at both ends of a hop with a barrier, and each took its easiest such hop. r²SCAN ran 12 of them for the host's own atom, and these are among those that it confirmed. So they aren't a fair sample of all its sites, and probably favour that atom over a guest. A guest starts from that atom's band. The potential also relaxed three bowed paths for it, and r²SCAN ran the lowest that went another way, if that was about as low. Other neighbours' hops, and the vacancy's way back round the guest, weren't tried.", "definitions": "The substitution energy is that of exchanging a host atom for the guest, with both elements as reservoirs. It and the binding count from any lower state to which the host relaxed once its atom was put back (host_settled_by_eV). A vacancy's formation energy is against its own element too. The binding is positive where the guest makes the vacancy cheaper to form. The barrier is the path's top over its start. The activation over the host's own atom is the guest's barrier, less that atom's on the same hop and less the binding. An element's reference is its crystal, relaxed in each functional: black P, which swells by over 30% in RPBE; body-centred cubic Ta. A rate is (kT/h) exp(−barrier/kT), with that prefactor assumed, for a guest that is already at the start. It ignores the hop back, and so is no rate of diffusion. Neighbours lie within 0.45 Å of the sum of the two covalent radii. Charges and volumes are Bader's, and are null where the program warned of unstable basins at or beside the guest, and for Be, whose charges proved erratic. Moments are Hirshfeld's, and in a host that is otherwise no magnet a small one on the cell alone may be an artefact. atoms_near lists those within 3.6 Å of the guest, by their x, y and z from it in Å. band is at the one k-point, and gives each image's distance of the guest from its start in Å, and its energy in eV. Of the other bands, an unfinished one was usually stopped as too high, so its top is no saddle, and one to no well ends under 0.05 eV below its top. band's_warnings are the program's own codes. estimated_change_at_a_relaxed_volume_eV comes from the pressures and the bulk modulus, and isn't included in any value.", "lab_check": "This sort of host hasn't been checked. In metallic glasses, changes between guests in the main method's mean activation over the host's own atom missed those in measured activation energies of diffusion by 105% of their size.", "known_errors": "Sites differ, and one guest's barriers in one host scatter by a median 60% of their mean. A missed path leaves a barrier too high. Twice as many bowed paths from another seed moved 48 barriers by a mean of 0.000 eV (0.0% of their mean size). Going from the one k-point to the mesh moved 1309 barriers of voids and vacancies by a mean of 0.05 eV (5% of their mean size), and a 3×3×3 mesh then moved 16 voids' barriers by a mean of 0.02 eV (1% of their mean size). VASP's r²SCAN, on the same structures, differed from 23 barriers by a mean of 0.005 eV (0.5% of their mean size). The test of a top's order left 13 voids' barriers unchanged, 12 of them in metallic glasses. Three more, in trial cells of nitrides, gave no comparison, as the repeat found a lower start. No larger cell was tried.", "the_host": {"cells": "3 periodic cells with no surface, chosen from four or five for a low energy and no strong Bragg peak, though so small a cell can be partly ordered or demixed. Learned potentials quenched them from the melt (NEP89, under 1 GPa, at about 4 and 60 K/ps). The learned PET-MAD-S 1.6 annealed each briefly and kept whichever of 770 or more local disturbances, swaps of unlike atoms among them, lowered it, and r²SCAN relaxed it to about zero stress. Such a glass can still settle further, and a deposited film can be more porous, less pure or crystalline.", "atoms_in_a_cell": {"Si": 25, "Ta": 75}, "in_r²SCAN_without_spin": {"density_g_cm3": 13.92, "one_cell's_rough_bulk_modulus_GPa": 210, "states_at_the_Fermi_level_per_eV_and_atom": 0.59, "mean_Bader_charges_e": {"Si": -1.31, "Ta": 0.44}}}, "over_the_hops": {"on_Ta_sites": {"substitution_energy_eV": {"count": 4, "mean": {"r²SCAN": -0.15, "PBEsol": -0.42, "RPBE": -0.11}, "r²SCAN's_range": [-1.28, 1.24], "r²SCAN's_standard_error": 0.57, "methods'_agreement_beyond_0.05_eV": {"on_each_member's_sign": {"agree": 3, "disagree": 1}, "on_each_pair's_order": {"agree": 6, "disagree": 0}}}, "binding_to_the_vacancy_eV": {"count": 2, "mean": {"r²SCAN": -0.09, "PBEsol": -0.16, "RPBE": -0.08}, "r²SCAN's_range": [-0.35, 0.18], "r²SCAN's_standard_error": 0.26, "methods'_agreement_beyond_0.05_eV": {"on_each_member's_sign": {"agree": 2, "disagree": 0}, "on_each_pair's_order": {"agree": 1, "disagree": 0}}}, "barrier_eV": {"count": 2, "mean": {"r²SCAN": 0.92, "PBEsol": 0.86, "RPBE": 0.84}, "r²SCAN's_range": [0.72, 1.12], "r²SCAN's_standard_error": 0.2, "methods'_agreement_beyond_0.05_eV": {"on_each_member's_sign": {"agree": 2, "disagree": 0}, "on_each_pair's_order": {"agree": 1, "disagree": 0}}}, "activation_over_the_host's_own_atom_eV": {"count": 2, "mean": {"r²SCAN": 0.55, "PBEsol": 0.63, "RPBE": 0.49}, "r²SCAN's_range": [0.24, 0.86], "r²SCAN's_standard_error": 0.31, "methods'_agreement_beyond_0.05_eV": {"on_each_member's_sign": {"agree": 2, "disagree": 0}, "on_each_pair's_order": {"agree": 1, "disagree": 0}}}}}, "hops": [{"hop": 1, "cell": 1, "between_sites_of": "Ta", "barrier_eV": {"r²SCAN": 1.12, "PBEsol": 1.0, "RPBE": 1.0}, "end_over_start_eV": {"r²SCAN": 1.01, "PBEsol": 0.89, "RPBE": 0.91}, "substitution_energy_eV": {"r²SCAN": -0.84, "PBEsol": -1.08, "RPBE": -0.68}, "binding_to_the_vacancy_eV": {"r²SCAN": 0.18, "PBEsol": 0.06, "RPBE": 0.17}, "activation_over_the_host's_own_atom_eV": {"r²SCAN": 0.86, "PBEsol": 0.91, "RPBE": 0.74}, "barrier_of_the_host's_own_atom_eV": {"r²SCAN": 0.08, "PBEsol": 0.02, "RPBE": 0.08}, "vacancy's_formation_energy_with_no_guest_eV": {"r²SCAN": 2.82, "PBEsol": 2.83, "RPBE": 2.61}, "log10_of_the_hop's_rate_per_s": {"100 °C": {"r²SCAN": -2.2, "PBEsol": -0.5, "RPBE": -0.6, "spread": 1.7}, "400 °C": {"r²SCAN": 4.8, "PBEsol": 5.7, "RPBE": 5.7, "spread": 0.9}}, "in_r²SCAN": {"with_no_vacancy": {"distance_from_the_site_Å": 0.6, "neighbours": {"Ta": {"count": 8, "shortest_Å": 2.53, "mean_Å": 2.7}}, "charge_e": -1.41, "volume_Å³": 18.1, "moment_μB": 0.0}, "at_the_start": {"neighbours": {"Ta": {"count": 7, "shortest_Å": 2.56, "mean_Å": 2.71}}, "charge_e": -1.33, "volume_Å³": 20.3, "moment_μB": 0.0, "atoms_near": "Ta 2.31 1.10 0.19; Ta -2.24 0.19 1.27; Ta -0.01 1.99 1.74; Ta -1.46 -2.26 0.26; Ta 0.44 -1.39 2.32; Ta 0.92 0.06 -2.59; Ta 0.26 2.53 -1.53; Si -2.12 2.18 -0.31; Si -1.11 -1.71 -2.39; Si 2.12 0.60 2.79"}, "at_the_top": {"neighbours": {"Si": {"count": 1, "shortest_Å": 2.51, "mean_Å": 2.51}, "Ta": {"count": 5, "shortest_Å": 2.56, "mean_Å": 2.7}}, "charge_e": -1.16, "volume_Å³": 20.7, "moment_μB": 0.0, "atoms_near": "Si 2.18 -0.03 -1.25; Ta 1.04 2.29 0.47; Ta -0.74 -0.25 2.50; Ta -0.22 1.21 -2.34; Ta 2.37 -0.02 1.40; Ta -2.61 -1.22 0.59; Si 1.07 -2.05 2.10; Si -2.29 -0.57 -2.07; Ta 1.97 -2.62 -0.33"}, "moving_most_across_the_top": "the guest", "at_the_end": {"neighbours": {"Si": {"count": 1, "shortest_Å": 2.53, "mean_Å": 2.53}, "Ta": {"count": 6, "shortest_Å": 2.55, "mean_Å": 2.7}}, "charge_e": -1.19, "volume_Å³": 19.2, "moment_μB": 0.0}, "jump_Å": 2.29, "neighbours_left_behind": 4, "other_atoms_that_moved_over_1_Å": [], "band": [[0.0, 0.0], [0.5, 0.2], [1.1, 0.86], [1.6, 1.11], [2.0, 1.03], [2.1, 0.96], [2.3, 0.89]], "moved_with_spin": false, "rise_in_the_cell's_pressure_from_start_to_top_GPa": -0.06, "estimated_change_at_a_relaxed_volume_eV": {"barrier": 0.0}}}, {"hop": 2, "cell": 1, "between_sites_of": "Ta", "no_barrier": "The guest hardly rests at its start, as its path rises by under 0.05 eV, on the band or in the single points.", "no_binding": "The pair falls from its start with hardly any barrier, so that is no resting place.", "substitution_energy_eV": {"r²SCAN": 1.24, "PBEsol": 0.9, "RPBE": 1.16}, "barrier_of_the_host's_own_atom_eV": {"r²SCAN": 0.61, "PBEsol": 0.51, "RPBE": 0.55}, "vacancy's_formation_energy_with_no_guest_eV": {"r²SCAN": 3.33, "PBEsol": 3.31, "RPBE": 3.03}, "in_r²SCAN": {"with_no_vacancy": {"distance_from_the_site_Å": 0.9, "neighbours": {"Si": {"count": 1, "shortest_Å": 2.3, "mean_Å": 2.3}, "Ta": {"count": 6, "shortest_Å": 2.46, "mean_Å": 2.7}}, "charge_e": -1.43, "volume_Å³": 18.2, "moment_μB": 0.0}, "at_the_start": {"neighbours": {"Si": {"count": 1, "shortest_Å": 2.39, "mean_Å": 2.39}, "Ta": {"count": 5, "shortest_Å": 2.46, "mean_Å": 2.68}}, "charge_e": -1.15, "volume_Å³": 19.4, "moment_μB": 0.0, "atoms_near": "Si 1.44 -0.15 1.90; Ta 1.92 1.43 -0.56; Ta -0.08 -2.49 -0.54; Si -1.97 -0.97 -1.65; Ta -0.81 2.61 -0.52; Ta -0.47 1.63 2.22; Ta 2.54 -1.11 -0.64; Si -2.54 0.90 1.06"}}}, {"hop": 3, "cell": 2, "between_sites_of": "Ta", "no_barrier": "The guest hardly rests at its start, as its path rises by under 0.05 eV, on the band or in the single points.", "no_binding": "The guest's places with and without the vacancy are 1.5 Å apart, so the difference between two sites might count as binding.", "doubts": ["At the start, the guest lies over 1 Å from its place in the hop of the host's own atom."], "substitution_energy_eV": {"r²SCAN": -1.28, "PBEsol": -1.45, "RPBE": -1.17}, "barrier_of_the_host's_own_atom_eV": {"r²SCAN": 0.41, "PBEsol": 0.32, "RPBE": 0.41}, "vacancy's_formation_energy_with_no_guest_eV": {"r²SCAN": 3.22, "PBEsol": 3.25, "RPBE": 3.02}, "in_r²SCAN": {"with_no_vacancy": {"distance_from_the_site_Å": 0.9, "neighbours": {"Ta": {"count": 7, "shortest_Å": 2.38, "mean_Å": 2.59}}, "charge_e": -1.51, "volume_Å³": 17.6, "moment_μB": 0.0}, "at_the_start": {"neighbours": {"Ta": {"count": 5, "shortest_Å": 2.48, "mean_Å": 2.55}}, "charge_e": -1.2, "volume_Å³": 19.7, "moment_μB": 0.0, "atoms_near": "Ta -0.77 1.24 -2.00; Ta 1.96 -0.09 1.54; Ta -0.79 -1.19 2.06; Ta -2.24 -1.12 -0.65; Ta 2.10 1.50 -0.64; Si -0.21 -1.47 -2.26; Ta -0.63 -3.34 -0.21; Si 0.44 0.55 3.40; Si -3.12 -0.02 1.65; Ta 2.34 -2.71 -0.07"}}}, {"hop": 4, "cell": 3, "between_sites_of": "Ta", "barrier_eV": {"r²SCAN": 0.72, "PBEsol": 0.72, "RPBE": 0.67}, "end_over_start_eV": {"r²SCAN": -0.46, "PBEsol": -0.38, "RPBE": -0.38}, "substitution_energy_eV": {"r²SCAN": 0.28, "PBEsol": -0.06, "RPBE": 0.25}, "binding_to_the_vacancy_eV": {"r²SCAN": -0.35, "PBEsol": -0.39, "RPBE": -0.34}, "activation_over_the_host's_own_atom_eV": {"r²SCAN": 0.24, "PBEsol": 0.34, "RPBE": 0.23}, "barrier_of_the_host's_own_atom_eV": {"r²SCAN": 0.83, "PBEsol": 0.76, "RPBE": 0.78}, "vacancy's_formation_energy_with_no_guest_eV": {"r²SCAN": 1.88, "PBEsol": 1.84, "RPBE": 1.73}, "log10_of_the_hop's_rate_per_s": {"100 °C": {"r²SCAN": 3.1, "PBEsol": 3.1, "RPBE": 3.8, "spread": 0.7}, "400 °C": {"r²SCAN": 7.7, "PBEsol": 7.7, "RPBE": 8.1, "spread": 0.4}}, "in_r²SCAN": {"with_no_vacancy": {"distance_from_the_site_Å": 0.7, "neighbours": {"Si": {"count": 1, "shortest_Å": 2.46, "mean_Å": 2.46}, "Ta": {"count": 5, "shortest_Å": 2.53, "mean_Å": 2.57}}, "charge_e": -1.28, "volume_Å³": 17.1, "moment_μB": 0.0}, "at_the_start": {"neighbours": {"Si": {"count": 2, "shortest_Å": 2.47, "mean_Å": 2.53}, "Ta": {"count": 5, "shortest_Å": 2.54, "mean_Å": 2.66}}, "charge_e": -1.22, "volume_Å³": 18.3, "moment_μB": 0.0, "atoms_near": "Si 0.44 -1.19 2.12; Ta 1.57 1.92 0.53; Ta -1.32 1.95 0.95; Ta -2.04 -1.05 1.10; Ta -2.09 -0.03 -1.48; Si -0.05 2.09 -1.53; Si 0.23 -1.26 -2.34; Ta 2.24 0.61 -2.07; Si 3.32 -0.23 0.11; Ta -0.22 0.99 3.39"}, "at_the_top": {"neighbours": {"Si": {"count": 2, "shortest_Å": 2.36, "mean_Å": 2.39}, "Ta": {"count": 3, "shortest_Å": 2.5, "mean_Å": 2.6}}, "charge_e": -1.1, "volume_Å³": 19.6, "moment_μB": 0.0, "atoms_near": "Si -0.03 -0.18 -2.36; Si 0.33 -0.06 2.39; Ta -2.15 -0.03 1.27; Ta 2.14 -1.03 -1.07; Ta -2.15 0.96 -1.31; Ta 2.12 1.71 -1.89; Ta -1.37 2.83 1.08; Si 3.21 0.90 0.32; Ta 1.45 2.94 0.71; Si -0.13 3.09 -1.32; Ta 0.71 -3.40 -0.01; Ta 2.42 -1.60 1.91"}, "moving_most_across_the_top": "the guest", "at_the_end": {"neighbours": {"Ta": {"count": 6, "shortest_Å": 2.44, "mean_Å": 2.57}}, "charge_e": -1.33, "volume_Å³": 18.4, "moment_μB": 0.0}, "jump_Å": 2.87, "neighbours_left_behind": 5, "other_atoms_that_moved_over_1_Å": [], "band": [[0.0, 0.0], [0.2, 0.13], [0.7, 0.51], [1.1, 0.79], [1.8, 0.1], [2.4, -0.56], [2.4, -0.49], [2.4, -0.49], [2.6, -0.11], [2.8, -0.13], [2.9, -0.37]], "band's_warnings": ["neb_end_point"], "other_bands'_tops_eV": ["0.85"], "moved_with_spin": false, "rise_in_the_cell's_pressure_from_start_to_top_GPa": -0.09, "estimated_change_at_a_relaxed_volume_eV": {"barrier": -0.01}}}], "run_times": ["r²SCAN relaxations and elastic bands in our DFT code, for a hop into a vacancy, 3 runs (99 atoms): 36 to 43 s each on one H200.", "searches for lower electronic states, and single points in r²SCAN, PBEsol and RPBE, in our DFT code, 6 runs (99 to 100 atoms): 44 to 132 s each on one H200.", "a search for paths on the learned potential PET-MAD-S 1.6, 4 runs (99 atoms): 289 to 619 s each on 4 vCPUs (AMD EPYC).", "r²SCAN relaxations and elastic bands in our DFT code, for a hop into a vacancy, 5 runs (99 atoms): 34 to 76 s each on one H100.", "searches for lower electronic states, and single points in r²SCAN, PBEsol and RPBE, in our DFT code, 9 runs (99 to 100 atoms): 50 to 142 s each on one H100.", "r²SCAN relaxations in our DFT code, of a guest on the host's site, 4 runs (100 atoms): 263 to 531 s each on 8 vCPUs (AMD EPYC, AMD EPYC 9755).", "r²SCAN relaxation of an element's crystal in our DFT code, 2 runs (1 to 4 atoms): 11 to 27 s each on 8 vCPUs (AMD EPYC).", "PBEsol relaxation of an element's crystal in our DFT code, 2 runs (1 to 4 atoms): 8 to 21 s each on 8 vCPUs (AMD EPYC).", "RPBE relaxation of an element's crystal in our DFT code, 2 runs (1 to 4 atoms): 9 to 36 s each on 8 vCPUs (AMD EPYC)."]}